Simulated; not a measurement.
{"formula": "CsYGeCl6", "space_group": "P312", "property": "refractive index and optical absorption", "method": {"name": "r²SCAN+rVV10 by independent particles, moved to HSE06's gap, without excitons, local fields, phonons or spin–orbit coupling", "program": "dft", "known_error": "In our tests on 54 crystals with direct gaps over 1.2 eV, it missed the refractive index measured below the gap by 3% on average, while Abbe numbers were about a quarter too high, and absorption near the edge was often only half the measured."}, "notes": ["The onsets rest on HSE06's gap, which is too narrow in such halides, and leave out excitons, which lower a real edge and so take back part of that error. In our tests on five, that gap lay from 1.5 eV under the measured edge of absorption to 0.3 above it.", "Coordinates of k are in the reciprocal axes of the conventional cell.", "The remaining notes are on the crystal's structure and ground state.", "The gap of a halide in r²SCAN+rVV10 is typically 25 to 35% too narrow, by our tests."], "caution": "Some of these results are doubtful; see the notes after them.", "structure": {"cell": {"a": 6.913, "c": 7.523}, "sites": [["Cs", "1a", 0, 0, 0], ["Y", "1d", "1/3", "2/3", 0.5], ["Ge", "1f", "2/3", "1/3", 0.5], ["Cl", "6l", 0.0023, 0.3766, 0.2983]], "relaxed_in": "r²SCAN+rVV10", "starting_structure": "a calculated one from the Alexandria database"}, "values": {"refractive_index_at_long_wavelengths": 1.76, "electronic_permittivity": 3.09, "refractive_index_at_589_nm": 1.8, "refractive_index_at_589_nm_by_polarisation": {"across c": 1.81, "along c": 1.77}, "birefringence_at_long_wavelengths": 0.031, "birefringence_at_589_nm": 0.038, "abbe_number": 24, "onset_of_direct_absorption_at_1_per_μm_eV": 5.02, "onset_above_band_gap_eV": 0.02, "onset_of_direct_absorption_at_10_per_μm_eV": 5.05, "direct_absorption_at_589_nm_per_μm": 0, "efficiency_of_an_ideal_solar_cell_0.5_μm_thick_by_direct_absorption_percent": 0.0}, "ground_state": {"method": "r²SCAN+rVV10", "program": "dft", "energy_above_hull_meV_per_atom": 63, "magnetic_order": "none"}, "notes_on_the_results": {"notes": ["Every transition is moved up by 0.69 eV, which makes the least direct gap 5.02 eV, as in HSE06. The band gap in HSE06 is 5.00 eV, and without phonons nothing is absorbed between the two.", "The transition across r²SCAN+rVV10's least direct gap, at a point near k = (0.67, −0.33, 0.26), is allowed: its Kane energy 2|p|²/m is 2.04 eV, as a mean over polarisations (3.1 across c and 0.00 along c).", "Some polarisation reaches 1 per μm at 5.02 eV, and at 5.18 eV all of them do, a spread of 0.17 eV. By axis, it is first reached at 5.02 eV across c and 5.18 eV along c.", "Up to 12 eV, the mean ε₂, smoothed by 0.1 eV, has peaks of 5.8 at 5.3 eV, 5.5 at 7.4 eV and 2.9 at 9.0 eV.", "Spin–orbit coupling, which is left out, narrows the band gap by 0.07 eV, and may move the onsets by as much."]}, "run_times": {"this_property": ["HSE06 single point with band energies (9 atoms, 3×3×3 k-mesh, bands at 5 k-points): 17 s on 16 vCPUs (AMD EPYC).", "r²SCAN+rVV10 single point with independent-particle optics (9 atoms, 4×4×4 k-mesh, 97 bands, k·p interpolation between the k-points): 76 s on 4 vCPUs (Intel Xeon).", "r²SCAN+rVV10 single point with independent-particle optics (9 atoms, 4×4×4 k-mesh, 1 k-point for the optics, 31 empty bands): 45 s on 4 vCPUs (Intel Xeon).", "Together these used 13 vCPU-minutes."]}}